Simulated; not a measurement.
{"formula": "TlPb2NpBr8", "space_group": "P2/m", "property": "refractive index and optical absorption", "method": {"name": "r²SCAN+rVV10 by independent particles, moved to HSE06's gap, without excitons, local fields, phonons or spin–orbit coupling", "program": "dft", "known_error": "We have no test on magnets, and in our tests on 54 other crystals with direct gaps over 1.2 eV, it missed the refractive index measured below the gap by 3% on average."}, "notes": ["Spin–orbit coupling, which is left out, splits a partly filled f shell, and may change the gap and this spectrum markedly.", "The onsets share the error of HSE06's gap. We have no test on such magnets, and in our tests on four magnetic dioxides of actinides HSE06 missed the measured gap by 0.3 eV on average.", "Coordinates of k are in the reciprocal axes of the conventional cell.", "The remaining notes are on the crystal's structure and ground state.", "A partly filled 5f shell has several states in r²SCAN, and a calculation can end in one that is up to 0.1 eV per atom above the lowest, with another gap and another ranking of the magnetic orders.", "The ground state's moments on neptunium are the spins alone, without the orbital moments that spin–orbit coupling brings. The real moments on neptunium, and their order, may be quite different, or they may vanish.", "r²SCAN puts the filled 5f levels of neptunium too high and the empty ones too low, so the real gap may be much wider than r²SCAN's, as it was by 1.5 to 2 eV in our tests of three dioxides.", "With spin–orbit coupling a gap in r²SCAN+rVV10 is usually too narrow, so it needn't be nearer the real one than the gap without.", "r²SCAN+rVV10 can choose the wrong magnetic order, or give one to a crystal that really has none."], "caution": "The crystal's structure or ground state is in some doubt; see the notes after the results.", "values": {"refractive_index_at_long_wavelengths": 2.0, "electronic_permittivity": 4.0, "refractive_index_at_589_nm": 2.07, "refractive_index_at_589_nm_by_polarisation": {"at 15° from c": 2.04, "along b": 2.08, "at 16° from a": 2.09}, "birefringence_at_long_wavelengths": 0.042, "birefringence_at_589_nm": 0.052, "abbe_number": 19, "onset_of_direct_absorption_at_1_per_μm_eV": 3.3, "onset_above_band_gap_eV": 0.19, "onset_of_direct_absorption_at_10_per_μm_eV": 4.26, "direct_absorption_at_589_nm_per_μm": 0, "efficiency_of_an_ideal_solar_cell_0.5_μm_thick_by_direct_absorption_percent": 2.1}, "structure": {"cell": {"a": 6.912, "b": 9.102, "c": 7.038, "beta": 90.63}, "sites": [["Tl", "1a", 0, 0, 0], ["Pb", "2l", 0.5, 0.2465, 0.5], ["Np", "1b", 0, 0.5, 0], ["Br", "2m", 0.255, 0, 0.6208], ["Br", "2n", 0.234, 0.5, 0.6571], ["Br", "4o", 0.2595, 0.276, 0.1405]], "relaxed_in": "r²SCAN+rVV10", "starting_structure": "a calculated one from the Alexandria database"}, "ground_state": {"method": "r²SCAN+rVV10", "program": "dft", "energy_above_hull_meV_per_atom": 83, "magnetic_order": "ferromagnetic", "kind_of_order_is_decided_in_this_method": false}, "notes_on_the_results": {"notes": ["Every transition is moved up by 1.29 eV, which makes the least direct gap 3.16 eV, as in HSE06. The band gap in HSE06 is 3.11 eV, and without phonons nothing is absorbed between the two.", "The transition across r²SCAN+rVV10's least direct gap, at a point near k = (0.11, 0, −0.11), is weak: its Kane energy 2|p|²/m is 0.03 eV, as a mean over polarisations. The first transition at that point whose mean Kane energy is 1 eV or more lies 2.38 eV higher.", "Some polarisation reaches 1 per μm at 3.28 eV, and at 3.60 eV all of them do, a spread of 0.32 eV. The first polarisation lies at 42° from c and the last along b, 90° apart.", "Up to 10 eV, the mean ε₂, smoothed by 0.1 eV, has peaks of 0.89 at 4.2 eV and 7.6 at 6.4 eV.", "The mean indices, the absorption, its onsets and the efficiency are from n and k averaged over the three principal polarisations, whose permittivities are the eigenvalues of the complex tensor. The electronic permittivity is the mean of those eigenvalues in the static limit, and so needn't be the mean index squared.", "Sunlight (AM1.5G) offers 1.3 mA/cm² above the band gap of 3.11 eV, of which a film 500 nm thick on a mirror, with no reflection at its front, absorbs 0.8 by direct transitions. With only the radiative loss of a perfect absorber with that gap, a film's efficiency would be 2.1%.", "A first run for the transitions at the least direct gap, which isn't listed, settled in another electronic state. It was repeated from the ground state's saved density, and its time includes finding that density again. That density is from an SCF without the optical output, with a smearing of 0.05 eV, starting moments of up to 3.75 μB (the ground state's reach 3.75) and the setting mixing: {negative_modes: turned}. The listed iterations are the optical run's alone. In a magnet one shift for all transitions is crude, and those within an ion's own shell, which colour many such crystals, are missing. With Tl, Pb and Np, spin–orbit coupling could lower the edge by anything from almost nothing to about 1.2 eV, and no value from this spectrum is corrected for that. If p, d or f levels of Tl, Pb and Np form a band edge, spin–orbit coupling mixes them, which can brighten a weak or forbidden transition, though not one that parity forbids, and can shrink the spread between polarisations. r²SCAN+rVV10 misplaces the f levels of Np, so the transitions from or to them are unreliable.", "The remaining notes are on the crystal's structure and ground state.", "The magnetic order is undecided, since the lowest states are too close to rank with confidence."]}, "run_times": {"this_property": ["HSE06 single point with band energies (12 atoms, 3×3×3 k-mesh, bands at 9 k-points, spin-polarised): 12 min on 16 vCPUs (Intel Xeon).", "HSE06 single point with band energies (12 atoms, 3×3×3 k-mesh, bands at 9 k-points, spin-polarised): 7.9 min on 32 vCPUs (Intel Xeon).", "PBEsol+U single point, 2 runs (12 atoms, 8 k-points, spin-polarised): 25 to 54 s each on 4 vCPUs (Intel Xeon).", "PBEsol+U search for the lowest filling of the orbitals (12 atoms, 8 k-points, spin-polarised, light settings): 41 s on 4 vCPUs (Intel Xeon).", "r²SCAN+rVV10 single point with independent-particle optics, 2 runs (12 atoms, 96 k-points, spin-polarised): 4.8 min (1 k-point for the optics, 38 empty bands) and 11 min (87 empty bands, k·p interpolation between the k-points) on 16 vCPUs (Intel Xeon).", "Together these used 12 vCPU-hours."]}}